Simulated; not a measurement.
{"formula": "K5Eu2Si4O13F", "space_group": "P2_1/m", "property": "orbital make-up of the electronic states", "method": {"name": "r²SCAN, with Löwdin's projections of the states", "program": "our DFT code", "known_error": "In our tests on 61 crystals, our DFT code and VASP agreed within 0.05 eV on a centre and 1 point on a share nine times in ten, but another choice of orbitals often changes a share by 10 to 60% of itself, and typically moves a centre by 0.1 eV, or by 0.3 for an early metal's d and 0.7 for a metal's p."}, "notes": ["Our DFT code projects the states on free atoms' orbitals, made orthogonal by Löwdin's method, and our own script averages over energy, so counts and shares are approximate.", "A shell's centre is the mean energy of the middle 80% of its filled states, over all its element's atoms, and its marks are the means around their 10% and 90% points. Its count includes its share of the bonds, so a formally empty shell has one too.", "What a shell has below the lowest energy that is counted, as in the 2s bands of N, O and F, is left out, so its count can be short.", "Energies are from the valence-band top, and states are counted down to −12 eV, or −17 for K 3p. A shell may have gaps between its marks, so its centre is a mean and needn't be a level. Weight in a distant band can pull a mark far out, and the centre too.", "The shares of the highest filled and the lowest empty state are means over any states that are degenerate with them. Those within 0.3 eV can differ, since a flatter band nearby can outweigh that state.", "The rest of the states lies in shells that aren't named, such as most elements' outer s, or in no orbital, as between the atoms. Most metals' empty p shells aren't projected on, so their neighbours' counts and shares take in part of that weight.", "The d shell of Eu is wide enough to take in part of the neighbours' states, so its weight in the filled states can be too high.", "These states are calculated without spin–orbit coupling, which would split Eu 4f.", "The remaining notes are on the crystal's structure and ground state.", "r²SCAN puts Eu's filled 4f levels too high, which narrows the gap of a compound of divalent Eu or closes it, and its volume can be 5% too small. It also binds trivalent Eu too weakly, by about 0.6 eV for each Eu atom beyond its usual error, in our test against measurement.", "Beside the open 4f shell of trivalent Ce, Eu or Yb, the gap in r²SCAN usually opens at the 4f levels, and was 4 to 8 times too narrow in our tests on five oxides.", "r²SCAN can choose the wrong magnetic order, or give one to a crystal that really has none."], "caution": "The crystal's structure or ground state is in some doubt; see the notes after the results.", "structure": {"cell": {"a": 7.163, "b": 5.852, "c": 18.203, "beta": 92.39}, "sites": [["K", "2e", 0.0239, 0.25, 0.25], ["K", "2e", 0.2908, 0.25, 0.683], ["K", "2e", 0.299, 0.25, 0.494], ["K", "2e", 0.6293, 0.25, 0.8037], ["K", "2e", 0.768, 0.25, 0.0103], ["Eu", "2e", 0.0963, 0.25, 0.869], ["Eu", "2e", 0.8278, 0.25, 0.6091], ["Si", "2e", 0.2152, 0.25, 0.0772], ["Si", "2e", 0.4647, 0.25, 0.3257], ["Si", "2e", 0.5817, 0.25, 0.1693], ["Si", "2e", 0.8336, 0.25, 0.416], ["O", "2e", 0.1844, 0.25, 0.9883], ["O", "2e", 0.4299, 0.25, 0.2351], ["O", "2e", 0.4472, 0.25, 0.0933], ["O", "2e", 0.6922, 0.25, 0.3399], ["O", "2e", 0.7128, 0.25, 0.4894], ["O", "4f", 0.0461, 0.5187, 0.5921], ["O", "4f", 0.1295, 0.0202, 0.1126], ["O", "4f", 0.2959, 0.5198, 0.8265], ["O", "4f", 0.3791, 0.0173, 0.3557], ["F", "2e", 0.9572, 0.25, 0.7411]], "relaxed_in": "r²SCAN", "starting_structure": "a measured one from the Crystallography Open Database"}, "values": {"filled_shells": {"K 3p": {"electrons_per_atom": 6.0, "centre_eV": -12.29, "lower_mark_eV": -12.6, "upper_mark_eV": -12.1}, "Eu 5d": {"electrons_per_atom": 1.2, "centre_eV": -2.96, "lower_mark_eV": -4.9, "upper_mark_eV": -1.3}, "Eu 4f": {"electrons_per_atom": 6.2, "centre_eV": -0.86, "lower_mark_eV": -1.9, "upper_mark_eV": -0.2}, "Si 3p": {"electrons_per_atom": 0.9, "centre_eV": -4.22, "lower_mark_eV": -6.8, "upper_mark_eV": -2.1}, "O 2p": {"electrons_per_atom": 5.1, "centre_eV": -2.55, "lower_mark_eV": -5.4, "upper_mark_eV": -0.8}, "F 2p": {"electrons_per_atom": 5.7, "centre_eV": -3.55, "lower_mark_eV": -4.1, "upper_mark_eV": -3.0}}, "shares_within_0.3_eV_of_the_valence_band_top_percent": {"Eu 4f": 72, "O 2p": 26, "the rest": 2}, "shares_within_0.3_eV_of_the_conduction_band_bottom_percent": {"Eu 4f": 88, "O 2p": 10, "the rest": 2}, "shares_of_the_highest_filled_state_percent": {"Eu 4f": 71, "O 2p": 27, "the rest": 2}, "shares_of_the_lowest_empty_state_percent": {"Eu 4f": 90, "O 2p": 7, "Si 3p": 1, "the rest": 2}, "other_spins_edge_below_the_valence_band_top_eV": 0.37, "other_spins_edge_above_the_conduction_band_bottom_eV": 3.78, "top_and_bottom_have_opposite_spins": false}, "ground_state": {"method": "r²SCAN", "program": "our DFT code", "energy_above_hull_meV_per_atom": 0, "magnetic_order": "ferromagnetic", "kind_of_order_is_decided_in_this_method": false}, "notes_on_the_results": {"notes": ["The highest energy at which K 3p holds most of the states is −12.06 eV, and the next band begins 3.80 eV above that.", "The remaining notes are on the crystal's structure and ground state.", "Its Eu has a moment of about 6 μB, which marks it as trivalent, or nearly so. The real trivalent ion has no moment in its ground state, since its orbital moment, which is left out here, cancels its spin. r²SCAN also puts its one empty majority-spin 4f level at or just above the Fermi level, which closes any real gap or makes it far too narrow.", "The magnetic order is undecided, since the lowest states are too close to rank with confidence."]}, "run_times": {"this_property": ["Our DFT code, r²SCAN single point with density of states (50 atoms, 60 k-points, 240-point k-mesh for the density of states, spin-polarised): 14 min on 16 vCPUs (AMD EPYC)."]}}